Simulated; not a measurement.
{"formula": "Sc3Pt2Si4", "space_group": "C2/m", "property": "relaxed structure and formation energy", "method": {"name": "r²SCAN", "program": "dft", "known_error": "On alloys and other crystals with few anions or none in our tests, it missed measured formation enthalpies by 0.05 eV per atom and volumes by 1.5% on average. Its competing phases and elements may have used any of our builds. Put on one zero, their energies agreed within 0.13 meV per atom in nine of ten, but about one magnetic run in fifty ended in another state."}, "notes": ["A learned potential took the relaxation's first steps, and DFT finished it. No distortion of lower symmetry was looked for, except any that an order of spins or orbitals brings, so the crystal may be unstable against one.", "The values with spin–orbit coupling rest on a further run, with no atom moved. All the others leave it out.", "The hull is built from a list of measured and predicted phases of these elements, in the same method. Most of those were relaxed by a learned potential and then loosely by DFT, which in a few left the potential's cell as it was.", "In our tests the cohesive energies of 22 transition metals missed by 0.4 eV per atom on average, and a compound carries its elements' errors in proportion.", "The states at the Fermi level are averaged over about 0.1 eV.", "A label such as Sc1 counts that element's sites, in the structure's order.", "The formation energy is relative to hcp Sc (ferromagnetic in r²SCAN, unlike the real metal; the moments lower that metal by about 40 meV per Sc atom), fcc Pt and diamond Si.", "Our list of phases has no other structure of this formula, so none was compared."], "values": {"formation_energy_eV_per_atom": -1.02, "energy_above_hull_meV_per_atom": 40, "cohesive_energy_eV_per_atom": 5.7, "band_gap_eV": 0.0, "states_at_fermi_level_per_eV_per_atom": 0.38, "unenhanced_sommerfeld_coefficient_mJ_per_K2_per_mol_of_atoms": 0.9, "density_g_per_cm3": 7.0, "volume_Å3_per_atom": 16.81, "magnetic_order": "none", "formation_energy_with_spin_orbit_eV_per_atom": -1.016, "band_gap_with_spin_orbit_eV": 0.0, "states_at_fermi_level_with_spin_orbit_per_eV_per_atom": 0.37, "dimensions_of_bonding": 3, "is_polar": false, "nearest_neighbours_Å": {"Pt–Si": 2.34, "Sc–Si": 2.75}, "neighbours": {"Sc1": "8 Si (2 at 2.87, 4 at 2.96 and 2 at 3.20 Å), 4 Pt at 3.19 Å and 2 Sc at 3.60 Å", "Sc2": "8 Si at 2.75 to 3.09 Å, 4 Pt (1 at 2.81, 2 at 2.94 and 1 at 3.04 Å) and 2 Sc at 3.32 and 3.60 Å", "Pt": "4 Si (1 at 2.34, 2 at 2.40 and 1 at 2.66 Å) and 6 Sc at 2.81 to 3.19 Å", "Si1": "3 Pt (2 at 2.40 and 1 at 2.66 Å), 1 Si at 2.47 Å and 6 Sc at 2.87 to 3.20 Å", "Si2": "1 Pt at 2.34 Å, 2 Si at 2.38 Å and 6 Sc at 2.75 to 2.96 Å"}, "shortest_distances_of_other_pairs_Å": {"Pt–Pt": 3.6}, "lowest_mixture_of_other_formulas": [{"formula": "Sc5Pt4Si6", "space_group": "Immm", "share_of_atoms": 0.714, "formation_energy_eV_per_atom": -1.156, "structure_is_by_analogy": true}, {"formula": "Sc3PtSi3", "space_group": "Pnma", "share_of_atoms": 0.222, "formation_energy_eV_per_atom": -1.056, "structure_is_from": "the Materials Project"}, {"formula": "Si", "share_of_atoms": 0.064}], "energy_above_that_mixture_meV_per_atom": 40}, "structure": {"cell": {"a": 9.813, "b": 4.132, "c": 7.896, "beta": 109.11}, "sites": [["Sc", "2a", 0, 0, 0], ["Sc", "4i", 0.364, 0, 0.3084], ["Pt", "4i", 0.3481, 0, 0.6869], ["Si", "4i", 0.0939, 0, 0.4276], ["Si", "4i", 0.2727, 0, 0.9395]], "relaxed_in": "r²SCAN", "before_relaxation": {"source": "a calculated one from the Alexandria database", "space_group": "C2/m", "cell": {"a": 9.82, "b": 4.157, "c": 7.927, "beta": 109.57}, "sites": [["Sc", "2a", 0, 0, 0], ["Sc", "4i", 0.3631, 0, 0.308], ["Pt", "4i", 0.3481, 0, 0.6872], ["Si", "4i", 0.093, 0, 0.4268], ["Si", "4i", 0.2729, 0, 0.9403]]}}, "notes_on_the_results": {"notes": ["The relaxed crystal is itself among the listed phases, one from Alexandria.", "No lower state came from starting with parallel or opposed spins."]}, "run_times": {"relaxation_and_ground_state": ["The learned potential PET-MAD, first guess at the structure, which DFT may not use (9 atoms): 12 s on 4 vCPUs (Intel Xeon).", "r²SCAN single point, 4 runs (9 atoms): from 8 s to 10 s (both of those: 240 k-points, light settings) on 4 vCPUs (AMD EPYC), summing to 38 s.", "r²SCAN single point, 9 runs: from 5 s (9 atoms, 240 k-points, spin-polarised, light settings) to 13 s (18 atoms, 120 k-points, spin-polarised, light settings) on 16 vCPUs (AMD EPYC), summing to 86 s.", "r²SCAN relaxation (9 atoms, 288 k-points, 6 steps): 11 s on 16 vCPUs (AMD EPYC).", "r²SCAN single point with band energies (9 atoms, 375 k-points, bands at 432 k-points): 11 s on 16 vCPUs (AMD EPYC).", "r²SCAN single point with density of states (9 atoms, 144 k-points, 1,152-point k-mesh for the density of states): 9 s on 16 vCPUs (AMD EPYC).", "r²SCAN+SOC single point with density of states (9 atoms, 144 k-points, 1,152-point k-mesh for the density of states): 25 s on 16 vCPUs (AMD EPYC).", "Together these used 41 vCPU-minutes."]}}